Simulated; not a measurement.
{"formula": "Fe3Pu(BO3)4", "space_group": "C2", "property": "effective masses", "method": {"name": "r²SCAN+U without spin–orbit coupling or phonons, as the bare bands' conductivity masses, averaged over each edge's carriers at 300 K", "program": "The DFT code and BoltzTraP2 26.3.1"}, "notes": ["A carrier's mass is the harmonic mean over directions.", "The distance to the next band is the least at one k-point, among the states within 0.1 eV of the edge.", "The moments are held in their order, which a real crystal may have lost at 300 K. Another order, even of nearly the same energy, can halve or double a heavy mass.", "Values are capped at 50 mₑ. A heavier mass is only rough, and the interpolation's noise can make it far too light.", "These masses can depend strongly on the U, and with the same U two codes differed by a quarter in one of our tests. Real carriers in such a crystal may hop as small polarons, which are left out.", "In reality an actinide's 5f bands are much changed by spin–orbit coupling and by correlation, which are left out, so the figures for any edge that is made of them are only a rough guide.", "The remaining notes are on the crystal's structure and ground state.", "A partly filled 5f shell has several states in r²SCAN, and a calculation can end in one that is up to 0.1 eV per atom above the lowest, with another gap and another ranking of the magnetic orders. An order of the 5f electrons can distort a crystal far more here than it really does: in our tests it strained a cubic one by 3.5%.", "r²SCAN puts the filled 5f levels of plutonium too high and the empty ones too low, so the real gap may be much wider than r²SCAN's, as it was by 1.5 to 2 eV in our tests of three dioxides.", "The ground state's band edges weren't searched for again with spin–orbit coupling, so its gap with that may be too wide. The ground state's two gaps alone don't show whether spin–orbit coupling has inverted the bands.", "With spin–orbit coupling a gap in r²SCAN+U is usually too narrow, unless the bands are inverted, so it needn't be nearer the real one than the gap without.", "r²SCAN+U can choose the wrong magnetic order, or give one to a crystal that really has none."], "caution": "Some of these results are doubtful; see the notes after them.", "structure": {"cell": {"a": 7.447, "b": 9.689, "c": 6.098, "beta": 112.26}, "sites": [["Fe", "2a", 0, 0, 0], ["Fe", "4c", 0.2272, 0.323, 0.5569], ["Pu", "2a", 0, 0.5347, 0], ["B", "2b", 0, 0.0504, 0.5], ["B", "2b", 0, 0.6026, 0.5], ["B", "4c", 0.2245, 0.2707, 0.0554], ["O", "2b", 0, 0.1929, 0.5], ["O", "2b", 0, 0.4603, 0.5], ["O", "4c", 0.071, 0.9786, 0.3547], ["O", "4c", 0.0862, 0.6692, 0.3661], ["O", "4c", 0.1712, 0.3403, 0.2171], ["O", "4c", 0.2096, 0.1311, 0.024], ["O", "4c", 0.2116, 0.85, 0.0878]], "relaxed_in": "r²SCAN+U (U = 2.5 eV on Fe)", "starting_structure": "a calculated one from the Alexandria database"}, "values": {"electron_mass_mₑ": "over 50", "electron_masses_by_direction_mₑ": {"at 14° from the normal to the ab plane": "over 50", "along b": "over 50", "at 14° from a": "over 50"}, "electron_density_of_states_mass_mₑ": 33, "effective_density_of_conduction_states_at_300_K_per_cm3": 4.7e+21, "distance_to_the_next_conduction_band_of_its_spin_eV": 0.01, "hole_mass_mₑ": "over 50", "hole_masses_by_direction_mₑ": {"along a": "over 50", "normal to the ab plane": "over 50", "along b": "over 50"}, "hole_density_of_states_mass_mₑ": 25, "effective_density_of_valence_states_at_300_K_per_cm3": 3.2e+21, "distance_to_the_next_valence_band_of_its_spin_eV": 0.2}, "ground_state": {"method": "r²SCAN+U", "program": "dft", "energy_above_hull_meV_per_atom": 34, "magnetic_order": "antiferromagnetic"}, "notes_on_the_results": {"notes": ["Spin–orbit coupling, which is left out, takes much of r²SCAN+U's gap, so the real masses may be far from these, and even several times lighter.", "Electrons: 150 mₑ at 14° from the normal to the ab plane, 160 along b and 1900 at 14° from a, with a harmonic mean of 220. Their density-of-states mass, with all bands and valleys, is 32.6 mₑ. At the edge's own wavevector, the next band of its spin lies 0.04 eV higher. Among the states within 0.1 eV of the edge, that vertical distance falls to about 0.01 eV.", "Holes: 110 mₑ along a, 3200 normal to the ab plane and 4200 along b, with a harmonic mean of 320. Their density-of-states mass, with all bands and valleys, is 25.1 mₑ. At the edge's own wavevector, the next band of its spin lies 0.22 eV lower. Among the states within 0.1 eV of the edge, that vertical distance falls to about 0.20 eV.", "The gap of these bands, 0.59 eV, is well under HSE06's, 2.23, so their edges may be other states than the real ones, or have other shapes.", "The real crystal may be a metal, without these band edges.", "The magnetic cell is twice as large as the crystal's primitive cell. That folds the bands, so the next band can be the same one, brought from another wavevector.", "The remaining notes are on the crystal's structure and ground state.", "The crystal's relaxation began in space group R32 with 20 atoms in the primitive cell, and didn't keep that symmetry.", "The ground state's moments on plutonium are the spins alone, without the orbital moments that spin–orbit coupling brings. The real moments on plutonium, and their order, may be quite different, or they may vanish."], "on_the_method": {"known_error": "We have no test on magnets or on bands as narrow as its electrons' and holes', whose masses depend strongly on the functional and the U, and whose real carriers often hop as small polarons."}}, "run_times": {"this_property": ["r²SCAN+U single point with band energies, 4 runs (40 atoms, 108 k-points, spin-polarised): from 6.1 min (bands at 40 k-points) to 16 min (bands at 320 k-points) on 16 vCPUs (Intel Xeon), summing to 43 min.", "BoltzTraP2, band interpolation and Boltzmann transport (40 atoms, 24 bands, 44 irreducible k-points): 8 s on 4 vCPUs (AMD EPYC).", "Together these used 11 vCPU-hours."]}}